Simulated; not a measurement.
{"formula": "MnNi", "space_group": "Pm-3m", "property": "dilute substitutional solute", "of": {"solute": "Ba"}, "method": {"name": "r²SCAN supercell, relaxed in a fixed cell and corrected for its strain", "program": "dft", "known_error": "In pure non-magnetic metals, plain r²SCAN missed 22 measured heats of solution by 0.13 eV on average and up to 0.5, 32 changes of volume by 0.6 Å³ and up to 3.8, with transition metals' the worst, and 18 bindings with a vacancy by 0.07 eV and up to 0.2, and all three heats at saturation were 0.3 to 0.7 eV too high; no compound was checked; no magnet was checked in this functional."}, "notes": ["One atom of Ba took the place of one of Mn or Ni in a ferromagnetic supercell of 64 atoms that repeats every 10.1 Å, and the atoms were relaxed in the fixed cell. Each of two unlike sites was calculated.", "The remaining notes are on the crystal's structure and ground state.", "r²SCAN can give a metal moments that are too large, or that the real one lacks, and can choose the wrong order.", "r²SCAN's large moments on Mn made several metals' volumes over 5% too large in our tests."], "caution": "Some of these results are doubtful; see the notes after them.", "structure": {"cell": {"a": 2.921}, "sites": [["Mn", "1a", 0, 0, 0], ["Ni", "1b", 0.5, 0.5, 0.5]], "relaxed_in": "r²SCAN", "starting_structure": "a calculated one from the Materials Project"}, "values": {"replaces": "Mn", "heat_of_solution_from_its_element_eV": 4.51, "chemical_potential_of_the_replaced_atom_for_that_heat_from_its_element_eV": -0.47, "heat_of_solution_at_saturation_eV": 4.51, "change_of_volume_Å3_per_solute_atom": 18.7}, "ground_state": {"method": "r²SCAN", "program": "dft", "energy_above_hull_meV_per_atom": 0, "magnetic_order": "ferromagnetic"}, "notes_on_the_results": {"notes": ["Its heat of solution on Mn is 4.51 eV, counted from bcc Ba (space group Im-3m). That is for the growth of the host that favours the solute most, with a chemical potential, counted from the element at 0 K, of −0.47 eV for Mn, in equilibrium with solid MnNi₃ from the Materials Project. The heat would be 5.86 eV on Ni, in the growth that favours each. So those differences needn't be site preferences. The Ba prefers the site of Mn to that of Ni by 1.82 eV where the host is grown poorest in Mn, and the site of Mn to that of Ni by 0.89 eV where it is poorest in Ni. None of the compounds of Ba that were calculated would form first in that growth, so the heat at saturation is the same. The higher the heat at saturation, the less dissolves.", "With the Ba on Mn, relaxing moves the nearest atoms: 8 Ni by 0.16 Å outwards; 6 Mn by 0.08 Å outwards. The Ba stays on the site, and as nearest neighbours has 8 Ni at 2.69 Å and 6 Mn at 3.00 Å. By the cell's stress and the host's bulk modulus, each atom of Ba would swell the crystal by 18.7 Å³, or 150% of a mean atom's volume. For the fixed cell's strain, 0.14 eV has been taken off its energy there. For a large misfit, larger cells changed the heats by up to 0.2 eV in our three tests, and may change them by more. The Ba has next to no moment. It changes the crystal's net moment by −6.23 μB.", "On Ni the Ba would change the volume by +22.0 Å³, and has 8 Mn at 2.51 to 2.92 Å and 6 Ni at 2.82 to 3.20 Å.", "No site between the atoms was calculated. Each cell was relaxed again after the Ba had been pushed 0.3 Å off its place, so that no symmetry could hold it. That lowered the cell's energy by 0.07 eV for the lone Ba on Ni, and the results above are for that form. A lower form may still have been missed. Zero-point motion and the entropy of vibrations are left out."]}, "run_times": {"this_property": ["Choice of a supercell: 3 s on 16 vCPUs (AMD EPYC).", "r²SCAN single point (2 atoms, 6,912 k-points, spin-polarised): 10 s on 4 vCPUs (AMD EPYC).", "r²SCAN single point, 2 runs (2 atoms, 6,912 k-points, spin-polarised): 9 s each on 4 vCPUs (AMD EPYC).", "r²SCAN single point, 2 runs (64 atoms, 6×6×6 k-mesh, spin-polarised): 2.2 to 2.3 min each on 16 vCPUs (AMD EPYC).", "r²SCAN single point (64 atoms, 6×6×6 k-mesh, spin-polarised): 14 min on 32 vCPUs (Intel Xeon).", "r²SCAN relaxation in a fixed cell, 7 runs (64 atoms, 3×3×3 k-mesh, spin-polarised): from 34 s to 4.7 min (both of those: 4 steps) on 16 vCPUs (AMD EPYC), summing to 16 min.", "Together these used 13 vCPU-hours.", "Its runs, timed or not, include those on the perfect crystal, but not any shared ones behind its elements' energies and its competing phases."]}}